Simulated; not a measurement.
{"formula": "Hf4C3S", "space_group": "R-3m", "property": "optical response and colour of a metal", "method": {"name": "r²SCAN", "program": "dft", "known_error": "In our tests on 21 metals, its reflectance near 633 nm missed the measured one by 4 percentage points in the median, but by 19 to 28 in copper, TiN and AuAl₂, and in an earlier test by 38 in VN."}, "notes": ["The spectrum is that of independent particles, without local fields or spin–orbit coupling. The free electrons' damping isn't calculated, but taken as 0.1 eV. The transitions between bands are smeared by 0.1 eV, and their lifetimes, which would smooth peaks and dips, are left out.", "A reflectance is a flat surface's at normal incidence, and the colour is that of its mirror reflection in daylight. They and ε are means over polarisations. The film is free-standing and has that mean ε, and the sunlight is AM1.5G. The sphere is far smaller than the wavelength, and a value for a range is a mean over photon energy. The dip is the lowest clear local minimum from 390 to 750 nm, and its place is only rough.", "The lowest plasmon is taken as the first energy at which ε₁ rises through zero with an ε₂ under 2, or under 5 if that zero is sharp. The strongest peak of energy loss can lie far higher. Over 8 eV ε₁ often grazes zero, so the plasmon can be many eV wide, and another zero could have counted. Its energy hasn't been tested against measurement."], "structure": {"cell": {"a": 3.355, "c": 33.956}, "sites": [["Hf", "6c", 0, 0, 0.1117], ["Hf", "6c", 0, 0, 0.3705], ["C", "3a", 0, 0, 0], ["C", "6c", 0, 0, 0.2533], ["S", "3b", 0, 0, 0.5]], "relaxed_in": "r²SCAN", "starting_structure": "a calculated one, made by putting other elements into a structure from the Materials Project or the Crystallography Open Database and relaxing it with the learned potential PET-OMat"}, "values": {"unscreened_plasma_energy_of_free_electrons_eV": 3.41, "least_unscreened_plasma_energy_over_polarisations_eV": 1.87, "polarisation_of_plasmon_and_onset": "across c", "lowest_plasmon_eV": 21.36, "interband_onset_eV": null, "reflectance_percent": {"450 nm": 28, "550 nm": 34, "633 nm": 41, "650 nm": 42}, "permittivity_at_633_nm": {"ε1": -0.81, "ε2": 10}, "dip_in_reflectance": {"wavelength_nm": 480, "reflectance_percent": 27}, "interband_ε2": {"0.5 eV": 60, "0.75 eV": 32, "1 eV": 23, "1.25 eV": 21, "1.5 eV": 17, "2 eV": 9.6, "3 eV": 7.0, "5 eV": 9.4}, "plasmonic_quality_−ε1/ε2_at_633_nm": 0.08, "colour_CIELAB": {"L*": 65, "a*": 5, "b*": 8, "C*": 9}, "sunlight_absorbed_by_an_opaque_piece_percent": 51, "daylight_through_a_10_nm_film_percent": 51, "width_of_hyperbolic_range_eV": 0.04, "absorption_of_a_small_sphere_in_water_um2_per_um3": {"400 to 700 nm": 16, "700 to 1350 nm": 9.4}, "mean_interband_ε2_from_800_to_2500_nm": 28}, "ground_state": {"method": "r²SCAN", "program": "dft", "energy_above_hull_meV_per_atom": 50, "magnetic_order": "none"}, "notes_on_the_results": {"notes": ["The free electrons' plasma energy is 3.41 eV (4.0 across c and 1.9 along c). The plasmon is given for light polarised across c, where the crystal conducts best. That polarisation's ε₁ first rises through zero at 1.74 eV, but with an ε₂ of 7.8 that is too damped to count as a plasmon. The lowest zero that is sharp, or has little loss, is the plasmon at 21.36 eV.", "Up to 8 eV, the mean ε₂ of the transitions between bands has local peaks of 67 at 0.4 eV and 13 at 3.5 eV. For light polarised across c, the ε₂ of the transitions between bands is already over 1 at 0.3 eV, the lowest energy that is looked at, so no onset is given. A clear window, in which it stays under 1 just above the plasmon, is looked for only where the plasmon lies under 5 eV.", "At 633 nm, by axis, ε is 1.5 + 6.9i across c and −5.4 + 17i along c. Depending on the polarisation, it reflects 32% across c and 58% along c, a contrast of 26 points.", "Between 0.5 and 5 eV, a small sphere of it in water absorbs with its most prominent peak at 2.39 eV, where its cross-section for each volume is 20 μm² per μm³ and ε is −1.5 + 6.9i for the polarisation that absorbs most. By 5 eV that cross-section has risen further, to 39. The sphere's plasmon needs ε₁ near −3.5 and a small ε₂.", "From 0.3 eV, the lowest energy that is looked at, to 1.45 eV, ε₁ is negative for one polarisation and positive for another, and that is the widest of several such stretches. But to count as hyperbolic it has to be larger in size than ε₂ in both, and no such range is 0.05 eV wide. Within that stretch it comes nearest at 0.67 eV, where ε is −47 + 45i across c and 35 + 34i along c.", "The remaining notes are on the crystal's structure and ground state.", "Another structure of this formula, one from OQMD in space group P6_3/mmc, lies 36 meV per atom below the crystal."]}, "run_times": {"this_property": ["r²SCAN single point with independent-particle optics (8 atoms, 675 k-points, 117 bands, k·p interpolation between the k-points): 59 s on 4 vCPUs (AMD EPYC)."]}}